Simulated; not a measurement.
{"series": "the step X• + NH₃ → X–NH₂ + H (X is the site's own atom), at the dangling bonds in a stack of HfO₂ on Si(001)", "what_changes": "the site", "about": "These values are gathered from the members' own records, and the series may have further members that aren't given here. A pair of members is compared in the methods that have both. The methods disagree on it if two put it in opposite orders, each by more than any stated margin, and it's otherwise too close to tell if one is within that margin. Signs are counted likewise. A percentage is null where the mean size is within the margin. Agreement between methods doesn't show that they're right.", "quantities": [{"quantity": "the reverse barrier, in eV", "methods_and_checks": ["Plane-wave PAW DFT, with waves that fade out about a cutoff of 510 eV and end at 561, the one k-point (¼, ¼, ¼) and 0.01 eV of Gaussian smearing. A learned potential proposed each route, and r²SCAN and HSE06 each relaxed its ends and its elastic band, unless a member's note says otherwise. The other hybrids are single points on HSE06's path, and the other functionals on r²SCAN's. Each member has its own lowest route, so the partner atoms can differ, as well as what the series changes. A route has a start and an end. Each is this route's own local minimum, with the reactants or the products side by side, and their lowest form can lie well under it. A site alone was relaxed once from the clean stack's structure, with no search for lower forms. Against 10 measured activation energies of H₂'s reaction with dangling bonds and of the H's loss, with zero-point terms, HSE06 was 0.35 eV off on average (16% of their size). That missed our marks, but beat predicting no change between like cases. The others' mean misses were: HISS 0.36 eV (17%), r²SCAN 0.39 eV (18%). At the Si and Ge of a channel, its barriers counted from H₂ in the gas were on average 0.33 eV too low (21%), and its energies to free an H atom 0.48 eV too high (18%). Some of the measured barriers count from H₂ dissolved in the oxide, which could move that first error by 0.1 eV (6%) either way. Those are all in Si, SiGe, SiC or SiO₂, and no other material's, passivant's or step's energy was checked."], "members": [{"member": "a dangling bond on Si, backed by three Si, at H111, 0.6 Å into the Si from interface 1, the upper (001) face of Si under HfO₂", "note": "In HSE06 and r²SCAN the step between the relaxed ends differs from its name, as Si100–N238 is bonded at both ends. In HSE06 and r²SCAN the H that is given off ends bonded to Si90, and not as a free atom. In r²SCAN another route's end, with the products placed otherwise, lies 0.09 eV under this one's, so the barrier from there is that much higher.", "HSE06": 0.8, "HISS": 0.85, "LC-ωPBE": 0.84, "r²SCAN": 0.81, "r²SCAN+rVV10": 0.81, "RPBE": 0.78}, {"member": "a dangling bond on Si, backed by three Si, at H124, 0.7 Å into the Si from interface 2, the lower (001) face of Si under HfO₂", "note": "In HSE06 and r²SCAN the H that is given off ends bonded to Si16, and not as a free atom. In HSE06 the path passes a well of at least 0.32 eV, so it is more than one step, and only one of its tops was climbed. In r²SCAN the path passes a well of at least 0.20 eV, so it is more than one step, and only one of its tops was climbed. The two paths differ in whether O158–Hf215 changes, so some of the functionals' spread may come from that.", "HSE06": 1.16, "HISS": 1.2, "LC-ωPBE": 1.13, "r²SCAN": 1.18, "r²SCAN+rVV10": 1.18, "RPBE": 1.15}, {"member": "a dangling bond on Si, backed by two Si and one O, at H113, 0.4 Å into the Si from interface 1, the upper (001) face of Si under HfO₂", "note": "In HSE06 and r²SCAN the step between the relaxed ends differs from its name, as Si102–N238 is bonded at both ends. In HSE06 and r²SCAN the H that is given off ends bonded to Si93, and not as a free atom. In r²SCAN another route's end, with the products placed otherwise, lies 0.47 eV under this one's, so the barrier from there is that much higher.", "HSE06": 0.44, "HISS": 0.53, "LC-ωPBE": 0.56, "r²SCAN": 0.45, "r²SCAN+rVV10": 0.44, "RPBE": 0.35}, {"member": "a dangling bond on Si, backed by two Si and one O, at H122, 0.6 Å into the Si from interface 2, the lower (001) face of Si under HfO₂", "note": "In HSE06 and r²SCAN the step between the relaxed ends differs from its name, as Si4–N238 is bonded at both ends. In HSE06 and r²SCAN the H that is given off ends bonded to Si10, and not as a free atom.", "HSE06": 0.54, "HISS": 0.68, "LC-ωPBE": 0.7, "r²SCAN": 0.54, "r²SCAN+rVV10": 0.54, "RPBE": 0.35}], "agreement": {"margin": 0.05, "all methods": {"on_each_member's_sign": {"agree": 4, "disagree": 0}, "on_each_pair's_order": {"agree": 5, "disagree": 0, "too_close_to_tell": 1}}, "HISS against HSE06": {"on_each_member's_sign": {"agree": 4, "disagree": 0}, "on_each_pair's_order": {"agree": 6, "disagree": 0}, "mean_difference": 0.08, "mean_absolute_difference_as_percent_of_the_mean_size": 10.9, "mean_absolute_difference_in_changes_between_members_as_percent_of_their_mean_size": 14.0}, "LC-ωPBE against HSE06": {"on_each_member's_sign": {"agree": 4, "disagree": 0}, "on_each_pair's_order": {"agree": 6, "disagree": 0}, "mean_difference": 0.0725, "mean_absolute_difference_as_percent_of_the_mean_size": 11.9, "mean_absolute_difference_in_changes_between_members_as_percent_of_their_mean_size": 26.9}, "r²SCAN against HSE06": {"on_each_member's_sign": {"agree": 4, "disagree": 0}, "on_each_pair's_order": {"agree": 6, "disagree": 0}, "mean_difference": 0.01, "mean_absolute_difference_as_percent_of_the_mean_size": 1.4, "mean_absolute_difference_in_changes_between_members_as_percent_of_their_mean_size": 2.5}, "r²SCAN+rVV10 against HSE06": {"on_each_member's_sign": {"agree": 4, "disagree": 0}, "on_each_pair's_order": {"agree": 6, "disagree": 0}, "mean_difference": 0.0075, "mean_absolute_difference_as_percent_of_the_mean_size": 1.0, "mean_absolute_difference_in_changes_between_members_as_percent_of_their_mean_size": 2.9}, "RPBE against HSE06": {"on_each_member's_sign": {"agree": 4, "disagree": 0}, "on_each_pair's_order": {"agree": 5, "disagree": 0, "too_close_to_tell": 1}, "mean_difference": -0.0775, "mean_absolute_difference_as_percent_of_the_mean_size": 10.5, "mean_absolute_difference_in_changes_between_members_as_percent_of_their_mean_size": 25.2}}}, {"quantity": "the top's height over the separated reactants, with the site neutral, any molecule in the gas and any carrier at the band edge of Si, in eV", "methods_and_checks": ["Plane-wave PAW DFT, with waves that fade out about a cutoff of 510 eV and end at 561, the one k-point (¼, ¼, ¼) and 0.01 eV of Gaussian smearing. A learned potential proposed each route, and r²SCAN and HSE06 each relaxed its ends and its elastic band, unless a member's note says otherwise. The other hybrids are single points on HSE06's path, and the other functionals on r²SCAN's. Each member has its own lowest route, so the partner atoms can differ, as well as what the series changes. A route has a start and an end. Each is this route's own local minimum, with the reactants or the products side by side, and their lowest form can lie well under it. A site alone was relaxed once from the clean stack's structure, with no search for lower forms. Against 10 measured activation energies of H₂'s reaction with dangling bonds and of the H's loss, with zero-point terms, HSE06 was 0.35 eV off on average (16% of their size). That missed our marks, but beat predicting no change between like cases. The others' mean misses were: HISS 0.36 eV (17%), r²SCAN 0.39 eV (18%). At the Si and Ge of a channel, its barriers counted from H₂ in the gas were on average 0.33 eV too low (21%), and its energies to free an H atom 0.48 eV too high (18%). Some of the measured barriers count from H₂ dissolved in the oxide, which could move that first error by 0.1 eV (6%) either way. Those are all in Si, SiGe, SiC or SiO₂, and no other material's, passivant's or step's energy was checked."], "members": [{"member": "a dangling bond on Si, backed by three Si, at H111, 0.6 Å into the Si from interface 1, the upper (001) face of Si under HfO₂", "note": "In HSE06 and r²SCAN the step between the relaxed ends differs from its name, as Si100–N238 is bonded at both ends. In HSE06 and r²SCAN the H that is given off ends bonded to Si90, and not as a free atom. In r²SCAN another route's end, with the products placed otherwise, lies 0.09 eV under this one's, so the barrier from there is that much higher.", "HSE06": 1.69, "HISS": 1.63, "LC-ωPBE": 1.57, "r²SCAN": 1.39, "r²SCAN+rVV10": 1.11, "RPBE": 2.32}, {"member": "a dangling bond on Si, backed by three Si, at H124, 0.7 Å into the Si from interface 2, the lower (001) face of Si under HfO₂", "note": "In HSE06 and r²SCAN the H that is given off ends bonded to Si16, and not as a free atom. In HSE06 the path passes a well of at least 0.32 eV, so it is more than one step, and only one of its tops was climbed. In r²SCAN the path passes a well of at least 0.20 eV, so it is more than one step, and only one of its tops was climbed. The two paths differ in whether O158–Hf215 changes, so some of the functionals' spread may come from that.", "HSE06": 0.58, "HISS": 0.53, "LC-ωPBE": 0.46, "r²SCAN": 0.37, "r²SCAN+rVV10": 0.09, "RPBE": 1.21}, {"member": "a dangling bond on Si, backed by two Si and one O, at H113, 0.4 Å into the Si from interface 1, the upper (001) face of Si under HfO₂", "note": "In HSE06 and r²SCAN the step between the relaxed ends differs from its name, as Si102–N238 is bonded at both ends. In HSE06 and r²SCAN the H that is given off ends bonded to Si93, and not as a free atom. In r²SCAN another route's end, with the products placed otherwise, lies 0.47 eV under this one's, so the barrier from there is that much higher.", "HSE06": 0.88, "HISS": 0.94, "LC-ωPBE": 0.99, "r²SCAN": 0.6, "r²SCAN+rVV10": 0.31, "RPBE": 1.36}, {"member": "a dangling bond on Si, backed by two Si and one O, at H122, 0.6 Å into the Si from interface 2, the lower (001) face of Si under HfO₂", "note": "In HSE06 and r²SCAN the step between the relaxed ends differs from its name, as Si4–N238 is bonded at both ends. In HSE06 and r²SCAN the H that is given off ends bonded to Si10, and not as a free atom.", "HSE06": 0.52, "HISS": 0.61, "LC-ωPBE": 0.69, "r²SCAN": 0.21, "r²SCAN+rVV10": -0.07, "RPBE": 0.92}], "agreement": {"margin": 0.05, "all methods": {"on_each_member's_sign": {"agree": 3, "disagree": 1}, "on_each_pair's_order": {"agree": 5, "disagree": 1}}, "HISS against HSE06": {"on_each_member's_sign": {"agree": 4, "disagree": 0}, "on_each_pair's_order": {"agree": 5, "disagree": 1}, "mean_difference": 0.01, "mean_absolute_difference_as_percent_of_the_mean_size": 7.1, "mean_absolute_difference_in_changes_between_members_as_percent_of_their_mean_size": 14.7}, "LC-ωPBE against HSE06": {"on_each_member's_sign": {"agree": 4, "disagree": 0}, "on_each_pair's_order": {"agree": 5, "disagree": 1}, "mean_difference": 0.01, "mean_absolute_difference_as_percent_of_the_mean_size": 14.2, "mean_absolute_difference_in_changes_between_members_as_percent_of_their_mean_size": 28.9}, "r²SCAN against HSE06": {"on_each_member's_sign": {"agree": 4, "disagree": 0}, "on_each_pair's_order": {"agree": 6, "disagree": 0}, "mean_difference": -0.275, "mean_absolute_difference_as_percent_of_the_mean_size": 30.0, "mean_absolute_difference_in_changes_between_members_as_percent_of_their_mean_size": 8.4}, "r²SCAN+rVV10 against HSE06": {"on_each_member's_sign": {"agree": 3, "disagree": 1}, "on_each_pair's_order": {"agree": 6, "disagree": 0}, "mean_difference": -0.557, "mean_absolute_difference_as_percent_of_the_mean_size": 60.8, "mean_absolute_difference_in_changes_between_members_as_percent_of_their_mean_size": 8.1}, "RPBE against HSE06": {"on_each_member's_sign": {"agree": 4, "disagree": 0}, "on_each_pair's_order": {"agree": 6, "disagree": 0}, "mean_difference": 0.535, "mean_absolute_difference_as_percent_of_the_mean_size": 58.3, "mean_absolute_difference_in_changes_between_members_as_percent_of_their_mean_size": 22.0}}}]}